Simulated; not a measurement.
{"formula": "Sr5W3O14", "space_group": "Cc", "property": "band gap under pressure", "method": {"name": "r²SCAN, from cells of slightly less and more volume with the shape and atoms relaxed, at 0 K", "program": "dft", "known_error": "In our tests of r²SCAN on nine mostly stiff crystals without moments, the gap's dE/d ln V was on average 1.0 eV from the measured one and its dE/dP 7 meV per GPa, though a soft crystal's error per GPa can be many times that."}, "notes": ["The slopes leave out spin–orbit coupling, which can change them.", "The remaining notes are on the crystal's structure and ground state.", "The crystal's structure is within 0.1 Å of space group Aea2.", "The gap in r²SCAN is typically 20 to 30% too narrow, by our tests."], "caution": "Some of these results are doubtful; see the notes after them.", "values": {"gap_slope_with_pressure_meV_per_GPa": null, "gap_slope_with_log_volume_eV": null, "least_direct_gap_slope_with_log_volume_eV": null, "hydrostatic_bulk_modulus_GPa": null}, "structure": {"cell": {"a": 10.821, "b": 10.727, "c": 10.876, "beta": 89.99}, "sites": [["Sr", "4a", 0, 0.0003, 0], ["Sr", "4a", -0.0001, 0.5004, 0.0533], ["Sr", "4a", 0.0041, 0.2516, 0.278], ["Sr", "4a", 0.2417, 0.2637, 0.5362], ["Sr", "4a", 0.241, 0.2364, 0.0174], ["W", "4a", 0.2428, 0.4916, 0.7743], ["W", "4a", 0.2428, 0.0086, 0.779], ["W", "4a", 0.484, 0.25, 0.2766], ["O", "4a", 0.0111, 0.2049, 0.6122], ["O", "4a", 0.011, 0.2952, 0.941], ["O", "4a", 0.1266, 0.1275, 0.8214], ["O", "4a", 0.1267, 0.3724, 0.7321], ["O", "4a", 0.1522, 0.431, 0.4026], ["O", "4a", 0.1528, 0.0682, 0.1505], ["O", "4a", 0.1703, 0.3878, 0.168], ["O", "4a", 0.1709, 0.1121, 0.3854], ["O", "4a", 0.336, 0.39, 0.8854], ["O", "4a", 0.3364, 0.1103, 0.6681], ["O", "4a", 0.3531, 0.4316, 0.6521], ["O", "4a", 0.3535, 0.0695, 0.9011], ["O", "4a", 0.3748, 0.1286, 0.2324], ["O", "4a", 0.3746, 0.3712, 0.3209]], "relaxed_in": "r²SCAN", "starting_structure": "a calculated one from the Materials Project"}, "ground_state": {"method": "r²SCAN", "program": "dft", "energy_above_hull_meV_per_atom": 68, "band_gap_eV": 2.84, "band_gap_with_spin_orbit_eV": 2.79, "magnetic_order": "none"}, "notes_on_the_results": {"notes": ["Under pressure the structure rearranges, with atoms moving by up to 0.17 Å, so the numbers that follow may be far off, and don't count as results. With 2% less and more volume (steps of 0.02 in ln V), and the shape and atoms relaxed, the pressure changes by +2.22 and −1.86 GPa, which is a bulk modulus of 102 GPa. Each 1% of volume changes a by 0.35%, b by 0.33% and c by 0.33%, and the angles too. The r²SCAN gap changes by −40 meV when squeezed and by +53 meV when stretched. Those make no single slope. The squeezed side alone gives a dE/d ln V of 2.02 eV and the stretched side 2.63, and neither counts as a result. The least direct gap changes by −27 meV when squeezed and by +20 meV when stretched, so its dE/d ln V is 1.19 eV and its dE/dP is −11.6 meV per GPa.", "Its elastic constants didn't settle whether the structure is mechanically stable, and these results are for it with its symmetry kept."]}, "run_times": {"this_property": ["r²SCAN relaxation in a fixed cell, 9 runs (44 atoms, 72 k-points): from 63 s (2 steps) to 9.8 min (8 steps) on 16 vCPUs, summing to 28 min.", "r²SCAN single point with band energies, 3 runs (44 atoms, 18 k-points, bands at 14 k-points): 15 to 23 s each on 16 vCPUs (AMD EPYC), summing to 59 s.", "Together these used 7.6 vCPU-hours."]}}